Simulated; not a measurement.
{"formula": "HfO2", "space_group": "Pca2_1", "property": "point defect", "of": {"defect": "Y on Hf's site"}, "method": {"name": "r²SCAN supercell at one k-point, searched from several starting structures in PBEsol, corrected for its size, and set against HSE06's band edges, with the energies of the states that are stable or nearly so from a larger supercell of 192 atoms", "program": "VASP 6.6.1, with our DFT code for the band edges and the permittivity, and pydefect 0.10.1 for the correction", "known_error": "Twenty-four acceptors' levels were 0.26 eV from measured ones on average, and mostly too deep, and localised holes were up to 0.8 eV too deep; formation energies were 0.5 eV off for Schottky and Frenkel pairs, nearly all in halides, and a like calculation of neutral oxygen vacancies was 0.8 eV off; those tests had no larger supercell, with which 21 acceptors' error fell from 0.22 to 0.16 eV."}, "notes": ["Charges from +1 to −1 were calculated, in a supercell of 96 atoms whose images lie 10.5 Å apart. There, at one mean-value k-point, away from Γ, VASP relaxed 25 defect structures with PBEsol, and then, with r²SCAN, the best at each charge that the defect held. A relaxation stops, often at its first step in the second functional, once it is predicted to gain under 4 meV more in the first or 8 meV in the second, and that gain is counted. One that runs out of steps may have up to 50 meV left. The size correction (after Kumagai and Oba) uses a static permittivity of 19 to 24 by axis.", "The remaining notes are on the crystal's structure and ground state.", "The gap in r²SCAN is typically 20 to 30% too narrow, by our tests."], "caution": "Some of these results are doubtful; see the notes after them.", "values": {"host_band_gap_eV": 6.08, "stable_charges": [1, 0, -1], "transition_levels": [{"charges": "+1/0", "above_valence_band_eV": null, "below_conduction_band_eV": null}, {"charges": "0/-1", "above_valence_band_eV": 0.81, "below_conduction_band_eV": 5.28, "kind": "hole localised at the defect"}], "formation_energy_with_fermi_level_at_valence_band_top_eV": {"+1": 1.72, "0": 2.06, "-1": 2.86}, "formation_energy_with_fermi_level_in_mid_gap_eV": -0.18, "growth_for_these_energies": {"favours_the_defect": "most", "chemical_potentials_from_elements_at_0_K_eV": {"Y": -8.41, "Hf": -9.14}, "in_equilibrium_with": ["O₂ gas at 1000 K and 1 bar", "solid Y₂Hf₄O₁₁ from our own calculations"]}, "unpaired_electrons": {"+1": 0, "0": 1, "-1": 0}, "capture_of_a_carrier": {"charge_before": 0, "captures": "electron", "zero_phonon_line_eV": 5.28, "relaxation_energy_eV": 1.11, "mean_phonon_energy_meV": 52, "huang_rhys_factor": 21.2, "classical_barrier_to_nonradiative_capture_eV": 3.92, "emission_peak_if_radiative_eV": 4.17, "emission_width_at_300_K_eV": 0.65}}, "structure": {"cell": {"a": 5.247, "b": 5.031, "c": 5.06}, "sites": [["Hf", "4a", 0.0325, 0.233, 0], ["O", "4a", 0.133, 0.43, 0.3602], ["O", "4a", 0.2321, 0.9611, 0.7499]], "relaxed_in": "r²SCAN", "starting_structure": "a calculated one from the Materials Project"}, "ground_state": {"method": "r²SCAN", "program": "our DFT code", "energy_above_hull_meV_per_atom": 20, "magnetic_order": "none"}, "notes_on_the_results": {"notes": ["Aligned by the mean electrostatic potential, HSE06's valence-band top lies 0.71 eV below r²SCAN's, and its conduction-band bottom 0.47 eV above r²SCAN's, whose gap is 4.90 eV with the supercell's settings. These values leave out spin–orbit coupling, which narrows the ground state's gap by 0.05 eV. Unless it is said below, a deep level stays put while those edges move, so its depth changes by that edge's shift.", "With r²SCAN, VASP also relaxed the states that are stable or nearly so in a larger supercell, of 192 atoms whose images lie 14.3 Å apart, and corrected them likewise. That changed their energies by −0.01 eV at +1, 0.00 eV at 0 with the hole trapped, 0.00 eV at 0 with the hole trapped in another way and −0.02 eV at −1. The results include those changes, while the structures, the relaxation that follows a capture and any other state's energy are the first cell's. Counting from the valence-band top, the first cell alone gave (+1/0) unsettled at 0.32 eV; (0/−1) at 0.82 eV.", "The level (+1/0) isn't settled, since if the localised hole comes out too deep, it comes out too near the valence band. The crossing (+1/−1) doesn't depend on that, and lies 0.57 eV above the valence-band top. At the level (0/−1) the hole is localised on a pair of O that were 2.68 Å apart. Its energy is taken from the orbital that it empties, in the distorted cell with that orbital filled, since r²SCAN would spread it out, and moves with the valence-band top from r²SCAN to HSE06.", "At a charge of −1, it has 7 O at 2.15 to 2.36 Å, where Hf had 7 O at 2.03 to 2.24 Å. At a charge of +1, it has 7 O at 2.11 to 2.36 Å, where Hf had 7 O at 2.03 to 2.24 Å, and lies 0.3 Å off the site, and one O atom has moved 0.9 Å off its site. At a charge of 0 the defect has the localised hole. It is shared by two O, which close from 2.68 to 2.42 Å and hold 51% and 27% of its orbital.", "At a charge of 0 the defect can capture an electron from the conduction-band bottom, which frees 5.28 eV. The atoms then move, by 2.7 amu^½ Å in mass-weighted distance, and give 1.11 eV to phonons, so the emission peaks at 4.17 eV. Of that relaxation, 0.31 eV is the correction for the cell's size, mostly for the ions' polarisation beyond it. The motion and its forces are only those within the cell. By the forces that set off that motion, the phonons' mean energy is 52 meV, and so the Huang–Rhys factor is 21. That makes the band 0.57 eV wide at half its height in the cold, and 0.65 eV at 300 K. The two states' parabolas cross 3.9 eV up, which is the classical barrier to capture without light. Any error in HSE06's gap passes into these energies. Stiff modes rule the phonons' mean energy, so the Huang–Rhys factor is a lower bound. The electron is taken from its band's edge, though by this method it first traps itself in this crystal, by 0.36 eV, which would lower the zero-phonon line by as much. In our tests in GaN, this method's emission peaks were 0.15 to 0.9 eV too low.", "By this method a hole also traps itself in the perfect crystal, by 0.56 eV, so no more than the rest of its depth binds it to the defect.", "These numbers aren't settled, and are only for information. Counted from the valence-band top, the runs put the level (+1/0) at 0.33 eV.", "O₂ is taken as no richer than at 1000 K and 1 bar, and all else is at 0 K. With the Fermi level less than 3.22 eV below the conduction-band bottom its energy is below zero, so it would form until it had pushed the Fermi level back.", "The charge 0 is stable by only 0.24 eV, which is within this method's error, so it may not be stable at all. This Y has no valence electron left to give once the defect's charge is −1, so at +1 the further holes are on the host's atoms, some of which may have formed a new bond. Only the nearest neighbours are listed, so longer bonds may be left out. Where Y has a partly filled d shell, its levels are less sure, since r²SCAN misplaces such a shell. HSE06 often makes so wide a gap too narrow, by a few tenths of an eV or, in the widest, by over 2 eV, so levels may lie further from one edge or both than is given, and one just inside the true gap may be missed. The edges' error also passes into the formation energies of charged states, and of those with a shallow or localised carrier.", "The remaining notes are on the crystal's structure and ground state.", "The crystal lies 20 meV per atom above another structure of this formula, a measured one (COD 1528988) in space group P2_1/c."]}, "run_times": {"this_property": ["Our DFT code, r²SCAN single point (12 atoms, 96 k-points): 13 s on 4 vCPUs (AMD EPYC).", "Our DFT code, HSE06 single point with band energies (12 atoms, 36 k-points, bands at 10 k-points): 60 s on 16 vCPUs (AMD EPYC).", "Our DFT code, r²SCAN single point with band energies (12 atoms, 128 k-points, bands at 4 k-points): 17 s on 4 vCPUs (AMD EPYC).", "Our DFT code, r²SCAN DFPT Γ-point phonons, permittivity and Born charges with their ground state (12 atoms, 96 k-points, further k-points of its own for the field's response): 32 s on 16 vCPUs (AMD EPYC).", "pydefect, finite-size charge corrections, 37 runs: 2 to 5 s each on 4 vCPUs (AMD EPYC), summing to 1.9 min.", "Its runs, timed or not, include those on the perfect crystal, and any on an element, but not those behind its hull of competing phases."]}}